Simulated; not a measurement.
{"material": "amorphous SiO₂/largely crystalline HfO₂ with an oxide layer of 75% Y and 25% Mo", "family": "dipole layers between amorphous silica and largely crystalline hafnia", "design": {"dopant": "Y", "codopant": "Mo", "share": 25}, "added_cations_1e14_per_cm2": {"Mo": 1.81, "Y": 5.44}, "method": "Learned potentials made this structure. NEP89 quenched the two films, and PET-MAD relaxed them, and then, with every mass set to 25 u, melted the middle of the stack at 5000 K, held it at 3200 K for 4.5 ps, cooled it to 1400 K in 9 ps and then to 100 K, and relaxed it. r²SCAN at 500 eV (PAW, Γ point, dipole correction) then relaxed it for up to 12 steps, towards 0.12 eV/Å. Atoms tagged 0 stayed where the potentials put them, and those tagged 2 moved as one body. The undoped stacks' and crystalline oxides' values were calculated beforehand in the DFT code, with the same PAW files. A threshold shift is the vacuum step of a blank, which is the same stack with a layer of HfO₂, less this stack's.", "check_against_measurements": "This method missed its check: for six elements, differences between mean shifts were 0.32 V off, where 0.25 was allowed and predicting no change gives 0.44. That supports a large change's direction, and not its size. The other quantities are unchecked. No measured shift was compared for Mo. Measured with Y alone, in other stacks: −0.14 V for 0.1 nm of its oxide, and −0.22 V for 0.7 nm (Zheng et al., IEEE Transactions on Electron Devices, 2022).", "limits": "There is no silicon channel, gate metal or fixed charge, and the layer was put at the interface by hand. The potentials have no explicit long-range electrostatics. PET-MAD's energies favour large dipoles more than r²SCAN's do, so it probably exaggerates differences between layers. The slab's free faces can set its gap. The melt's height is fixed by an assumed volume for each oxide, which the added thickness mostly repeats.", "note": "This is one small glass. Its step scatters from glass to glass by 0.6 to 1.2 V, depending on the layer, so only the mean of many is a prediction. A state's shares are as the DFT code divides it among the atoms, and another division would give other shares.", "zero_of_the_shifts": "The blank only adds HfO₂ to HfO₂, which should shift nothing, yet its vacuum step lies 0.26 ± 0.05 V from that of the stack with no layer, for an unknown cause. So the zero of these shifts is unsure by about that much, and those from the blank were mostly more negative than the measured ones.", "threshold_shift_of_all_cells_V": {"mean": -0.419, "standard_error": 0.08, "cells": 128, "mean_from_the_stack_with_no_layer": -0.154}, "r2SCAN": {"vacuum_step_hafnia_less_silica_eV": -1.355, "slab_gap_eV": 3.015, "highest_filled_state_shares": {"O": 0.94, "Si": 0.02, "Hf": 0.02, "Y": 0.01, "Mo": 0.0}, "lowest_empty_state_shares": {"O": 0.38, "Si": 0.01, "Hf": 0.03, "Y": 0.02, "Mo": 0.57}, "threshold_shift_V": 0.808, "largest_force_left_eV_per_angstrom": 0.086, "dopants": {"Mo": {"effective_coordination_number": 4.38, "oxygen_bond_angstrom": 1.821, "share_of_its_oxygens_on_Si": 0.2, "share_of_its_oxygens_on_Hf": 0.3}, "Y": {"effective_coordination_number": 4.84, "oxygen_bond_angstrom": 2.24, "share_of_its_oxygens_on_Si": 0.44, "share_of_its_oxygens_on_Hf": 0.37}}, "Si_O_Si_bridges": 42, "oxygens_on_one_Si": 12, "O_O_bonds": 0}, "structure_from_the_learned_potentials": {"cell_angstrom": [10.5, 10.5, 30.0], "elements": "O O Si Si O O O O O Si O O O Si Si Si O O Si O Si O O Si O Si O Si O O O O O O O Si Si O Si O Si Si Si O O O Si Si O Si O O O O Si O O Si O O O O O O Si O O O O O Si O Hf O O O O Hf Hf Hf O O O O O Hf O Hf O Hf O O O O Hf Hf O O Hf O O O Hf Hf Hf O O O O Hf O O Hf O O Hf Hf O O O O O O O O Hf O Hf O O O O Hf O O O Hf Hf O Hf O O Hf O Y O Mo O O O Mo O Y O O O O O Y Y O O O O O Y Y", "tags": "01011100010100111110101100111011011000000010000101000001101110110101001122121222111121212111222212121112122211222112112212211112111212212221121211111111111111111111111", "positions_angstrom": [[4.548, 9.423, 6.523], [9.646, 3.72, 9.634], [1.286, 8.733, 9.132], [1.321, 1.015, 10.152], [1.594, 0.188, 13.09], [2.752, 1.6, 10.77], [8.358, 1.677, 8.693], [8.595, 7.397, 7.987], [8.01, 4.345, 7.798], [4.628, 6.99, 10.426], [7.079, 8.586, 6.034], [9.578, 10.12, 12.447], [4.397, 6.359, 8.91], [4.321, 5.8, 7.414], [5.73, 10.014, 11.002], [1.952, 9.531, 14.308], [9.006, 8.689, 10.304], [7.279, 3.978, 10.862], [8.751, 4.579, 10.708], [0.946, 1.65, 8.675], [9.341, 7.382, 9.423], [2.76, 8.645, 8.445], [6.086, 0.815, 10.007], [3.052, 4.413, 14.558], [8.089, 6.135, 5.807], [7.242, 4.876, 6.454], [7.112, 9.73, 11.777], [3.459, 2.863, 9.932], [4.677, 0.057, 12.075], [6.336, 0.711, 5.551], [5.248, 8.521, 10.372], [3.25, 6.998, 11.322], [6.229, 2.314, 7.591], [3.461, 5.805, 13.795], [2.711, 8.322, 13.513], [0.662, 1.818, 7.064], [0.393, 9.435, 6.457], [3.767, 2.085, 8.525], [6.037, 2.273, 5.993], [2.039, 2.406, 6.489], [8.977, 3.139, 8.262], [6.831, 1.205, 8.591], [0.077, 0.805, 12.774], [0.237, 0.528, 6.158], [6.647, 10.227, 7.97], [4.456, 2.57, 5.852], [3.451, 2.866, 7.108], [8.544, 9.033, 11.843], [1.895, 8.942, 6.016], [2.622, 6.852, 12.842], [9.952, 2.892, 6.98], [6.951, 3.549, 5.482], [3.434, 4.455, 7.39], [9.718, 8.455, 5.864], [8.378, 7.651, 6.399], [2.354, 4.01, 10.03], [0.335, 1.636, 11.333], [3.227, 8.516, 6.871], [8.542, 7.76, 12.783], [8.951, 1.764, 18.557], [0.618, 8.952, 14.904], [3.613, 6.975, 6.543], [4.822, 3.342, 10.6], [5.561, 5.882, 11.204], [6.135, 9.835, 6.473], [8.773, 6.111, 10.222], [0.512, 7.299, 9.309], [5.614, 3.744, 12.986], [0.296, 9.447, 8.07], [5.799, 5.492, 6.847], [5.802, 4.288, 11.484], [1.371, 9.894, 10.277], [1.56, 0.174, 22.989], [5.395, 8.928, 22.51], [9.151, 5.585, 18.474], [0.192, 0.178, 24.462], [1.223, 7.069, 20.678], [9.397, 1.924, 24.089], [1.559, 7.174, 22.988], [9.397, 8.923, 24.092], [0.021, 0.2, 16.809], [4.324, 3.655, 20.641], [1.672, 1.862, 18.615], [9.128, 3.676, 20.427], [5.44, 7.177, 24.468], [8.032, 3.874, 18.346], [8.252, 0.174, 24.517], [2.446, 7.384, 18.992], [2.672, 1.924, 22.705], [10.418, 5.183, 20.342], [9.16, 6.907, 20.672], [6.598, 5.365, 19.055], [0.192, 7.177, 24.462], [8.252, 3.675, 24.516], [4.144, 8.923, 24.093], [6.808, 7.174, 22.994], [7.548, 7.78, 17.057], [0.144, 5.43, 22.504], [0.244, 0.598, 18.676], [7.92, 1.925, 22.706], [3.906, 7.286, 20.645], [6.854, 0.412, 20.898], [5.017, 5.58, 20.335], [1.559, 3.674, 22.988], [5.02, 8.917, 20.363], [8.251, 7.174, 24.518], [5.44, 0.176, 24.466], [7.921, 5.425, 22.705], [7.952, 10.245, 16.212], [2.659, 3.566, 19.287], [7.922, 8.924, 22.706], [5.44, 3.676, 24.468], [4.144, 5.424, 24.094], [9.803, 6.425, 15.655], [1.489, 3.831, 20.926], [4.145, 1.923, 24.095], [5.192, 1.786, 20.166], [6.424, 8.67, 18.966], [0.145, 8.929, 22.505], [5.394, 5.429, 22.51], [9.177, 8.705, 18.778], [0.192, 3.676, 24.46], [2.999, 3.675, 24.516], [6.475, 7.162, 20.892], [5.863, 0.389, 18.084], [8.487, 1.682, 20.539], [1.081, 7.105, 17.545], [6.809, 0.173, 22.994], [4.092, 0.154, 20.502], [7.077, 2.192, 14.696], [3.764, 8.796, 18.537], [3.0, 0.174, 24.516], [7.761, 7.109, 19.161], [0.144, 1.929, 22.503], [2.673, 8.925, 22.702], [9.849, 0.187, 20.565], [9.396, 5.424, 24.09], [6.808, 3.675, 22.994], [5.393, 1.93, 22.51], [0.331, 5.209, 16.836], [5.223, 9.264, 16.15], [2.999, 7.174, 24.515], [10.264, 8.619, 20.436], [2.672, 5.425, 22.704], [3.71, 0.243, 17.514], [9.482, 3.63, 16.755], [6.627, 9.437, 17.131], [3.497, 5.503, 18.919], [2.546, 3.342, 13.386], [1.863, 4.614, 15.651], [6.363, 3.766, 14.922], [2.989, 0.019, 15.142], [9.153, 1.637, 15.828], [6.894, 2.808, 19.808], [7.485, 4.986, 14.369], [1.152, 6.129, 12.695], [1.035, 4.68, 18.678], [1.254, 9.346, 19.262], [3.607, 1.324, 13.273], [9.443, 6.127, 13.601], [9.547, 4.464, 12.102], [10.137, 1.801, 13.918], [4.401, 3.724, 15.22], [4.112, 2.233, 18.527], [6.736, 3.839, 16.717], [1.169, 4.016, 11.775], [9.871, 8.458, 16.596]]}, "structure_after_r2SCAN": {"cell_angstrom": [10.5, 10.5, 30.0], "elements": "O O Si Si O O O O O Si O O O Si Si Si O O Si O Si O O Si O Si O Si O O O O O O O Si Si O Si O Si Si Si O O O Si Si O Si O O O O Si O O Si O O O O O O Si O O O O O Si O Hf O O O O Hf Hf Hf O O O O O Hf O Hf O Hf O O O O Hf Hf O O Hf O O O Hf Hf Hf O O O O Hf O O Hf O O Hf Hf O O O O O O O O Hf O Hf O O O O Hf O O O Hf Hf O Hf O O Hf O Y O Mo O O O Mo O Y O O O O O Y Y O O O O O Y Y", "tags": "01011100010100111110101100111011011000000010000101000001101110110101001122121222111121212111222212121112122211222112112212211112111212212221121211111111111111111111111", "positions_angstrom": [[4.548, 9.423, 6.523], [9.673, 3.745, 9.604], [1.286, 8.733, 9.132], [1.369, 1.021, 10.129], [1.678, 0.238, 12.957], [2.805, 1.602, 10.749], [8.358, 1.677, 8.693], [8.595, 7.397, 7.987], [8.01, 4.345, 7.798], [4.668, 7.018, 10.393], [7.079, 8.586, 6.034], [9.602, 10.23, 12.378], [4.397, 6.359, 8.91], [4.321, 5.8, 7.414], [5.739, 10.029, 10.957], [2.043, 9.585, 14.156], [9.03, 8.727, 10.28], [7.29, 3.993, 10.75], [8.766, 4.59, 10.671], [0.946, 1.65, 8.675], [9.346, 7.404, 9.421], [2.76, 8.645, 8.445], [6.049, 0.855, 9.982], [3.17, 4.427, 14.429], [8.089, 6.135, 5.807], [7.242, 4.876, 6.454], [7.14, 9.814, 11.709], [3.451, 2.89, 9.908], [4.681, 0.023, 12.039], [6.336, 0.711, 5.551], [5.294, 8.54, 10.31], [3.283, 7.02, 11.256], [6.229, 2.314, 7.591], [3.574, 5.83, 13.694], [2.804, 8.335, 13.441], [0.662, 1.818, 7.064], [0.393, 9.435, 6.457], [3.767, 2.085, 8.525], [6.037, 2.273, 5.993], [2.039, 2.406, 6.489], [8.977, 3.139, 8.262], [6.831, 1.205, 8.591], [0.158, 0.864, 12.699], [0.237, 0.528, 6.158], [6.647, 10.227, 7.97], [4.456, 2.57, 5.852], [3.451, 2.866, 7.108], [8.57, 9.129, 11.806], [1.895, 8.942, 6.016], [2.684, 6.866, 12.777], [9.952, 2.892, 6.98], [6.951, 3.549, 5.482], [3.434, 4.455, 7.39], [9.718, 8.455, 5.864], [8.378, 7.651, 6.399], [2.303, 3.988, 9.983], [0.378, 1.691, 11.263], [3.227, 8.516, 6.871], [8.552, 7.888, 12.78], [9.187, 1.865, 18.296], [0.672, 9.034, 14.677], [3.613, 6.975, 6.543], [4.816, 3.444, 10.5], [5.628, 5.936, 11.17], [6.135, 9.835, 6.473], [8.792, 6.142, 10.246], [0.512, 7.299, 9.309], [5.66, 3.745, 12.871], [0.296, 9.447, 8.07], [5.799, 5.492, 6.847], [5.831, 4.331, 11.39], [1.39, 9.9, 10.266], [1.794, 0.285, 22.713], [5.629, 9.039, 22.234], [9.352, 5.709, 18.254], [0.426, 0.289, 24.186], [1.426, 7.162, 20.409], [9.631, 2.035, 23.814], [1.793, 7.285, 22.712], [9.631, 9.033, 23.816], [0.218, 0.288, 16.584], [4.523, 3.776, 20.376], [1.909, 1.941, 18.344], [9.322, 3.787, 20.188], [5.674, 7.288, 24.192], [8.21, 4.006, 18.122], [8.486, 0.285, 24.242], [2.645, 7.503, 18.725], [2.906, 2.035, 22.43], [10.622, 5.29, 20.093], [9.354, 7.024, 20.447], [6.792, 5.474, 18.816], [0.427, 7.288, 24.187], [8.486, 3.786, 24.241], [4.378, 9.034, 23.817], [7.043, 7.285, 22.718], [7.678, 7.843, 16.813], [0.379, 5.541, 22.229], [0.481, 0.687, 18.432], [8.154, 2.035, 22.43], [4.098, 7.411, 20.385], [7.069, 0.517, 20.627], [5.201, 5.702, 20.073], [1.794, 3.785, 22.713], [5.221, 9.038, 20.095], [8.485, 7.284, 24.243], [5.674, 0.287, 24.191], [8.155, 5.536, 22.429], [8.142, 10.302, 15.987], [2.872, 3.68, 19.011], [8.157, 9.034, 22.43], [5.675, 3.787, 24.192], [4.378, 5.534, 23.818], [9.925, 6.523, 15.468], [1.712, 3.938, 20.658], [4.379, 2.034, 23.819], [5.395, 1.909, 19.915], [6.625, 8.789, 18.706], [0.379, 9.039, 22.23], [5.628, 5.54, 22.235], [9.36, 8.803, 18.54], [0.426, 3.786, 24.185], [3.233, 3.786, 24.241], [6.666, 7.282, 20.626], [6.039, 0.462, 17.793], [8.701, 1.78, 20.267], [1.247, 7.208, 17.318], [7.043, 0.284, 22.719], [4.295, 0.275, 20.237], [7.238, 2.255, 14.524], [3.973, 8.907, 18.268], [3.234, 0.285, 24.241], [7.951, 7.226, 18.926], [0.379, 2.04, 22.228], [2.907, 9.035, 22.426], [10.06, 0.283, 20.307], [9.63, 5.535, 23.815], [7.042, 3.786, 22.718], [5.627, 2.04, 22.234], [0.47, 5.326, 16.64], [5.39, 9.354, 15.84], [3.233, 7.285, 24.24], [10.468, 8.714, 20.184], [2.906, 5.535, 22.428], [3.876, 0.364, 17.265], [9.601, 3.769, 16.531], [6.771, 9.506, 16.852], [3.694, 5.619, 18.653], [2.628, 3.386, 13.26], [1.999, 4.641, 15.521], [6.462, 3.791, 14.779], [3.071, 0.076, 14.999], [9.282, 1.729, 15.712], [7.104, 2.895, 19.545], [7.522, 5.06, 14.225], [1.212, 6.149, 12.647], [1.219, 4.758, 18.435], [1.474, 9.439, 19.027], [3.706, 1.394, 13.187], [9.453, 6.204, 13.468], [9.543, 4.462, 12.068], [10.286, 1.907, 13.821], [4.493, 3.689, 15.093], [4.336, 2.351, 18.268], [6.848, 3.863, 16.563], [1.163, 4.031, 11.746], [9.963, 8.561, 16.365]]}, "run_times": ["melt and quench of 2 cells with the learned potential PET-MAD, 64 runs (167 atoms): 3,238 to 5,527 s each on 4 vCPUs (AMD EPYC, Intel Xeon).", "r²SCAN relaxation, 128 runs (167 atoms): 131 to 953 s each on 16 vCPUs (AMD EPYC, Intel Xeon).", "HSE06 single point, 4 runs (167 atoms): 482 to 805 s each on 16 vCPUs (AMD EPYC, Intel Xeon)."]}